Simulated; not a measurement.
{"title": "On bare bixbyite In₂O₃(111), Ga(CH₃)₃ converts the oxide: one In atom leaves with CH₃ ligands, and the rest of the reagent stays", "sort": "conversion", "process": "A model of a step in thermal atomic layer etching. Materials and reagents are varied systematically, so this pair needn't be a known or workable etch.", "surface": "bare bixbyite In₂O₃(111). The reacting atom is one of the top In atoms, chosen for its low coordination. It starts with 5 O as neighbours.", "notation": "Each energy is that of its equation's right side less the left, so it's negative where energy is released. What isn't in square brackets is a gas.", "series": [{"series": "On oxides, Ga(CH₃)₃ converts the oxide: a metal atom leaves with CH₃ ligands, and the rest of the reagent stays", "what_changes": "the surface", "here": "bare bixbyite In₂O₃(111)"}, {"series": "On the (111) face of a bixbyite oxide, Ga(CH₃)₃ converts the oxide: a metal atom leaves with CH₃ ligands, and the rest of the reagent stays", "what_changes": "the compound", "here": "In₂O₃"}, {"series": "On bare bixbyite In₂O₃(111), a reagent converts the oxide: one In atom leaves with CH₃ ligands, and the rest of the reagent stays", "what_changes": "the reagent", "here": "Ga(CH₃)₃"}, {"series": "On bare bixbyite In₂O₃(111), M(CH₃)₃ converts the oxide: one In atom leaves with CH₃ ligands, and the rest of the reagent stays", "what_changes": "the central atom M", "here": "Ga"}], "method": {"slab": "The slab was cut from the bulk crystal, with 3 trilayers, of which the lowest is held. Its back is bare and relaxed. For this record DFT relaxed all but the 40 held atoms of the slab's 120 (In₄₈O₇₂), in a periodic cell of 14.32 by 14.32 Å at 120° (1.78 nm²) that is 27.5 Å high.", "dft": "Plane-wave PAW DFT in our DFT code, with a cutoff of 570 eV (around which the plane waves fade out), the Γ point alone, Gaussian smearing of 0.02 eV and a dipole correction. Each gas is one molecule in a box, at the same cutoff. Structures were converged on r²SCAN+rVV10's own forces, to 0.03 eV/Å unless a doubt says otherwise, by our optimiser, in which a learned potential only chooses the next point. Each energy is then a single point with a search for lower electronic states, magnetic ones included. The values in HSE06-D3(BJ), rev-vdW-DF2, RPBE and ωB97M-V are such single points on r²SCAN+rVV10's structures, and not those methods' own minima or saddles. RPBE has no dispersion term, so can put a state that dispersion binds, as it does a large adsorbed molecule, far too high.", "search": "Each changed surface was searched with the potential PET-MAD-S 1.6, learned from r²SCAN without spin, with D3(BJ) added, in 432 relaxations from random starts, short hot dynamics, ligands placed anew and hops of anions. Only forms in which every ligand is whole and bonded to some metal atom or the new centre, and no other metal atom has moved by over 1.6 Å, were counted. Those counts include a deeper search, from new starts and with more moves of anions, for the surface with 1 Ga in place of its In atom. Molecules' shapes and spins were searched with the learned potential OrbMol-v2. DFT relaxed the lowest one or few of each, and its own lowest is given. A lower form may exist."}, "known_errors": ["This sort of step hasn't been checked against measurements on surfaces.", "A search with twice the effort and another seed led DFT to a form of one of the changed surfaces over 0.1 eV lower in 11 of 46 repeated cases (by up to 1.33 eV). Those repeats were made without any deeper search. On halides, slabs with 1.5 to 2.1 times the atoms changed 12 cases' energies by 0.076 eV on average (2.1% of their mean size), and by at most 0.22. VASP, on the same structures and where it found the same total moments, changed 26 cases' energies by 0.035 eV on average (1.3% of their mean size), and by at most 0.18. A finer k-mesh changed 24 cases' energies by 0.007 eV on average (0.2% of their mean size), and by at most 0.08.", "With two or more ligands on the atom, one search alone can miss a far lower form. ", "Molecules and crystals passed our check of the changes between like cases, against measured or tabulated enthalpies, which include the vibrations that these energies lack. r²SCAN+rVV10's mean errors, with their shares of the enthalpies' mean size, were 0.17 eV (5%) for 19 sublimations of halides, 0.10 eV (9%) for 13 gaseous dimers and adducts, 0.31 eV (33%) for 9 gas reactions that each exchange two to four F for Cl (half of it from InF₃ alone) and 0.33 eV (35%) for 4 reactions that form gaseous acetylacetonates. In the first two groups its values mostly lie above the enthalpies. On r²SCAN+rVV10's structures the four shares were 4, 8, 50 and 52% in HSE06-D3(BJ); 11, 10, 39 and 46% in rev-vdW-DF2; 43, 42, 41 and 53% in RPBE; 4, 5, 35 and 24% in ωB97M-V.", "Energies are electronic ones, extrapolated to no smearing, with no zero-point, thermal or entropy terms and no spin–orbit coupling. They hold for this slab and coverage, and the slab's size wasn't varied for this case.", "These are differences between minima. No barrier was calculated, nor any decomposition of the ligands, and each gas is the one written molecule, though some would condense or form larger ones.", "A conversion counts from the free reagent and the bare surface, so it includes the binding of all that stays. The merely adsorbed reagent may lie far lower, so a negative value doesn't show that the oxide is etched."], "values": [{"quantity": "energy of the conversion", "definition": "[the starting surface] + Ga(CH₃)₃ → [the surface with 1 Ga in place of its In atom] + In(CH₃)₃", "eV": {"r²SCAN+rVV10": 0.69, "HSE06-D3(BJ)": 0.63, "rev-vdW-DF2": 0.49, "RPBE": 0.4, "ωB97M-V": 0.61}, "agreement": "The 4 methods with dispersion agree on the sign, and span 0.20 eV, or 29% of r²SCAN+rVV10's value. RPBE, without dispersion, has the same sign as r²SCAN+rVV10."}], "states": {"about": "All of these are r²SCAN+rVV10's, unless a key names another method. An atom's number is its place in the cell, and a bonded neighbour is any atom within about 1.3 times the sum of the covalent radii. A slab's gap and edges are those of the whole thin slab at its k-points, surface states and underside included, so they aren't the material's own. Where a molecule has no bound empty level, its LUMO is a state of its box. The dipole is the whole cell's, and is positive where its positive end is on top. Numbers differ from state to state. Positions are those of the reacting atom, its ligands and their bonded neighbours, or of the atoms around a vacancy, with the vacuum along +z.", "each": [{"state": "the starting surface", "formula": "In₄₈O₇₂", "bonded_neighbours_Å": {"In107": "O116 2.10, O78 2.13, O109 2.13, O110 2.15, O89 2.30"}, "bonds_that_tie_it_to_the_surface_Å": {"In107": [2.1, 2.13, 2.13, 2.15, 2.3]}, "bader_charges_e": {"In107": 1.91}, "gap_eV": {"r²SCAN+rVV10": 1.42, "HSE06-D3(BJ)": 2.39}, "band_edges_from_the_vacuum_eV": {"r²SCAN+rVV10": {"highest_filled": -6.51, "lowest_empty": -5.09}, "HSE06-D3(BJ)": {"highest_filled": -7.19, "lowest_empty": -4.8}}, "dipole_e_Å": 0.0, "positions_Å": "O78 5.51 3.12 10.99; O89 3.23 4.23 12.35; In107 5.17 3.21 13.09; O109 6.97 2.15 13.48; O110 5.53 5.29 13.48; O116 3.66 1.83 13.58"}, {"state": "Ga(CH₃)₃", "formula": "GaC₃H₉", "bonded_neighbours_Å": {"Ga1": "C2 1.96, C10 1.96, C6 1.96"}, "bader_charges_e": {"Ga1": 1.31, "C10": -0.41}}, {"state": "the surface with 1 Ga in place of its In atom", "formula": "GaIn₄₇O₇₂", "other_starts_relaxed_by_dft_lie_higher_by_eV": [0.0], "bonded_neighbours_Å": {"Ga120": "O115 1.91, O78 1.92, O108 1.95, O109 1.97, O89 2.33"}, "bonds_that_tie_it_to_the_surface_Å": {"Ga120": [1.91, 1.92, 1.95, 1.97, 2.33]}, "bader_charges_e": {"Ga120": 1.94}, "gap_eV": {"r²SCAN+rVV10": 1.4, "HSE06-D3(BJ)": 2.38}, "band_edges_from_the_vacuum_eV": {"r²SCAN+rVV10": {"highest_filled": -6.47, "lowest_empty": -5.07}, "HSE06-D3(BJ)": {"highest_filled": -7.15, "lowest_empty": -4.77}}, "dipole_e_Å": 0.01, "positions_Å": "O78 5.49 3.13 11.02; O89 3.22 4.24 12.29; O108 6.86 2.24 13.35; O109 5.53 5.08 13.36; O115 3.85 1.93 13.38; Ga120 5.20 3.19 12.91"}, {"state": "In(CH₃)₃", "formula": "InC₃H₉", "bonded_neighbours_Å": {"In1": "C2 2.17, C6 2.17, C10 2.17"}, "bader_charges_e": {"In1": 1.23, "C2": -0.38, "C6": -0.38, "C10": -0.38}, "homo_lumo_gap_eV": {"r²SCAN+rVV10": 4.75, "HSE06-D3(BJ)": 5.39}, "positions_Å": "In1 8.43 8.09 9.14; C2 8.42 7.05 7.24; H3 7.56 6.39 7.13; H4 8.43 7.76 6.41; H5 9.33 6.44 7.15; C6 7.10 7.49 10.75; H7 7.69 7.10 11.58; H8 6.54 8.35 11.11; H9 6.40 6.72 10.43; C10 9.79 9.75 9.46; H11 9.27 10.59 9.92; H12 10.58 9.44 10.15; H13 10.25 10.08 8.53"}]}, "run_times": ["r²SCAN+rVV10 relaxation in our DFT code, with the learned potential PET-MAD choosing the steps, 3 runs (120 atoms): 43 to 112 s each on 16 vCPUs (AMD EPYC, Intel Xeon).", "r²SCAN+rVV10 single point in our DFT code, with a search for lower electronic states, 3 runs (120 atoms): 70 to 252 s each on 16 vCPUs (AMD EPYC, Intel Xeon).", "search for low forms with the learned potential PET-MAD and D3(BJ), 3 runs (120 to 122 atoms): 1,758 to 2,277 s each on 16 vCPUs (AMD EPYC, Intel Xeon).", "search for low forms with the learned potential PET-MAD and D3(BJ), 2 runs (120 to 122 atoms): 1,525 to 2,192 s each on 32 vCPUs (AMD EPYC).", "rev-vdW-DF2 single point in our DFT code, with a search for lower electronic states, 2 runs (120 atoms): 56 to 158 s each on 16 vCPUs (AMD EPYC, Intel Xeon).", "RPBE single point in our DFT code, with a search for lower electronic states, 2 runs (120 atoms): 35 to 177 s each on 16 vCPUs (AMD EPYC, Intel Xeon).", "HSE06-D3(BJ) single point in our DFT code, with a search for lower electronic states (120 atoms): 15 s on one H100.", "ωB97M-V single point in our DFT code, with a search for lower electronic states (120 atoms): 31 s on one H200.", "search for a molecule's low forms with the learned potential OrbMol-v2, 2 runs (13 atoms): 16 to 24 s each on 8 vCPUs (AMD EPYC).", "r²SCAN+rVV10 relaxation of a molecule in our DFT code, with the learned potential OrbMol-v2 choosing the steps, 2 runs (13 atoms): 18 to 21 s each on 16 vCPUs (AMD EPYC).", "r²SCAN+rVV10 single point of a molecule in our DFT code, with a search for lower electronic states, 2 runs (13 atoms): 48 to 53 s each on 8 vCPUs (AMD EPYC).", "rev-vdW-DF2 single point of a molecule in our DFT code, with a search for lower electronic states, 2 runs (13 atoms): 28 to 32 s each on 8 vCPUs (AMD EPYC).", "RPBE single point of a molecule in our DFT code, with a search for lower electronic states, 2 runs (13 atoms): 14 to 19 s each on 8 vCPUs (AMD EPYC).", "HSE06-D3(BJ) single point of a molecule in our DFT code, with a search for lower electronic states, 2 runs (13 atoms): 14 to 15 s each on one H200.", "ωB97M-V single point of a molecule in our DFT code, with a search for lower electronic states, 2 runs (13 atoms): 19 to 29 s each on one H200.", "HSE06-D3(BJ) single point in our DFT code, with a search for lower electronic states (120 atoms): 364 s on 16 vCPUs (AMD EPYC).", "ωB97M-V single point in our DFT code, with a search for lower electronic states (120 atoms): 968 s on 16 vCPUs (AMD EPYC)."]}